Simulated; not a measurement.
{"formula": "AcCoPuO6", "space_group": "C2", "property": "relaxed structure and formation energy", "method": {"name": "r²SCAN+U (U = 2.3 eV on Co)", "program": "dft", "known_error": "On oxides and halides with a U in our tests, it missed measured formation enthalpies by 0.03 eV per atom and volumes by 1% on average."}, "notes": ["A learned potential took the relaxation's first steps, and DFT finished it. No distortion of lower symmetry was looked for, except any that an order of spins or orbitals brings, so the crystal may be unstable against one.", "The values with spin–orbit coupling rest on a further run, with no atom moved and the spins started along c. All the others leave it out. With Pa to Cm we haven't tested the coupling's effect on the formation energy against measurement, and it can differ much between functionals and between programs.", "The hull is built from a list of measured and predicted phases of these elements, in the same method. Most of those were relaxed by a learned potential and then loosely by DFT, which in a few left the potential's cell as it was.", "The energies of the metals with a U, and of O₂, F₂ and Cl₂, each have a shift that is fitted to measured formation enthalpies.", "The density takes Pu's mass number as 244.", "A label such as O1 counts that element's sites, in the structure's order.", "The crystal's structure is within 0.1 Å of space group P312.", "Our list of phases has no other structure of this formula, so none was compared.", "A partly filled 5f shell has several states in r²SCAN, and a calculation can end in one that is up to 0.1 eV per atom above the lowest, with another gap and another ranking of the magnetic orders. An order of the 5f electrons can distort a crystal far more here than it really does: in our tests it strained a cubic one by 3.5%.", "The moments on plutonium are the spins alone, without the orbital moment, which opposes the spin and is usually as large or larger. The real moments on plutonium, and their order, may be quite different, or they may vanish.", "Actinium and plutonium have no stable isotopes, so this crystal is radioactive.", "Its gap is called direct or indirect in the zone of the magnetic cell, which is twice as large as the crystal's primitive cell and folds its bands. r²SCAN puts the filled 5f levels of plutonium too high and the empty ones too low, so the real gap may be much wider than r²SCAN's, as it was by 1.5 to 2 eV in our tests of three dioxides.", "With spin–orbit coupling a gap in r²SCAN+U is usually too narrow, so it needn't be nearer the real one than the gap without.", "r²SCAN+U can choose the wrong magnetic order, or give one to a crystal that really has none."], "caution": "Some of these results are doubtful; see the notes after them.", "structure": {"cell": {"a": 5.35, "b": 9.256, "c": 5.461, "beta": 90.12}, "sites": [["Co", "2a", 0, 0, 0], ["Ac", "2b", 0, 0.6676, 0.5], ["Pu", "2a", 0, 0.3334, 0], ["O", "4c", 0.1318, 0.1734, 0.2108], ["O", "4c", 0.1715, 0.4821, 0.2085], ["O", "4c", 0.1916, 0.8464, 0.2073]], "relaxed_in": "r²SCAN+U (U = 2.3 eV on Co)", "before_relaxation": {"source": "a calculated one from the Alexandria database", "left_out_as_compressed": true, "compared_with": "the relaxed cell, which is over 3% larger"}}, "values": {"formation_energy_eV_per_atom": -2.631, "energy_above_hull_meV_per_atom": 61, "band_gap_eV": 1.25, "gap_is_direct": true, "least_direct_gap_eV": 1.25, "density_g_per_cm3": 7.69, "volume_Å3_per_atom": 15.02, "magnetic_order": "antiferromagnetic", "kind_of_order_is_decided_in_this_method": false, "net_moment_μB_per_formula_unit": 0.0, "formation_energy_with_spin_orbit_eV_per_atom": -2.702, "band_gap_with_spin_orbit_eV": 0.92, "dimensions_of_bonding": 3, "is_polar": false, "nearest_neighbours_Å": {"Pu–O": 2.0, "Co–O": 2.09, "Ac–O": 2.52}, "neighbours": {"Co": "6 O (2 at 2.09 and 4 at 2.10 Å) [CoO₆ octahedron, angles 80 to 94°]", "Ac": "6 O at 2.52 Å [AcO₆ octahedron, angles 84 to 98°]", "Pu": "6 O (2 at 2.00 and 4 at 2.01 Å) [PuO₆ octahedron, angles 84 to 95°]", "O1": "1 Pu at 2.00 Å, 1 Co at 2.10 Å and 1 Ac at 2.52 Å", "O2": "1 Pu at 2.01 Å, 1 Co at 2.10 Å and 1 Ac at 2.52 Å", "O3": "1 Pu at 2.01 Å, 1 Co at 2.09 Å and 1 Ac at 2.52 Å"}, "shortest_distances_of_other_pairs_Å": {"Co–Pu": 3.09}, "lowest_mixture_of_other_formulas": [{"formula": "AcPuO5", "space_group": "C2/c", "share_of_atoms": 0.518, "formation_energy_eV_per_atom": -3.03, "structure_is_from": "Alexandria"}, {"formula": "Co3O4", "space_group": "Fd-3m", "share_of_atoms": 0.259, "formation_energy_eV_per_atom": -1.309, "structure_is_from": "the Materials Project"}, {"formula": "AcPuO4", "space_group": "C2/c", "share_of_atoms": 0.222, "formation_energy_eV_per_atom": -3.52, "structure_is_from": "our own calculations"}], "energy_above_that_mixture_meV_per_atom": 61}, "notes_on_the_results": {"notes": ["The crystal's relaxation began in space group P312 with 9 atoms in the primitive cell, and didn't keep that symmetry.", "Through its 6 O, Co shares edges with 3 Pu, and corners with 6 Ac. Through its 6 O, Ac shares corners with 6 Co and 6 Pu. Through its 6 O, Pu shares edges with 3 Co, and corners with 6 Ac.", "The formation energy is relative to Co's fitted energy, fcc Ac, distorted δ-Pu (not its usual form, antiferromagnetic in r²SCAN, unlike the real metal) and O₂'s fitted energy.", "The magnetic order is undecided, since the lowest states are too close to rank with confidence.", "Occupations of the d shells' natural orbitals, out of 1 for each spin, with U = 2.3 eV on Co: Co, majority 1.00, 0.99 × 3, 0.98 and minority 0.98, 0.96, 0.14, 0.13, 0.05.", "The electrons with a U may settle in several states, and this is the lowest that a search found in this cell. The orbitals with a U have less symmetry than the starting structure, and the atoms were free to follow."]}, "run_times": {"relaxation_and_ground_state": ["The learned potential PET-OMat, first guess at the structure, which DFT may not use (9 atoms): 10 s on 4 vCPUs (Intel Xeon).", "r²SCAN+U single point, 17 runs: from 21 s (9 atoms, 150 k-points, light settings) to 8.3 min (9 atoms, 81 k-points, spin-polarised) on 4 vCPUs (Intel Xeon), summing to 41 min.", "r²SCAN+U single point, 29 runs (spin-polarised): from 15 s (18 atoms, 24 k-points, light settings) to 7.4 min (18 atoms, 108 k-points, light settings) on 16 vCPUs (Intel Xeon), summing to 58 min.", "r²SCAN+U relaxation, 13 runs (spin-polarised): from 91 s (9 atoms, 288 k-points, 2 steps) to 8.4 min (18 atoms, 147 k-points, 2 steps) on 16 vCPUs (Intel Xeon), summing to 56 min.", "r²SCAN+U search for the lowest filling of the orbitals (9 atoms, 3×3×3 k-mesh, spin-polarised, light settings): 4.0 min on 4 vCPUs (Intel Xeon).", "r²SCAN+U search for the lowest filling of the orbitals (18 atoms, 12 k-points, spin-polarised, light settings): 19 s on 16 vCPUs (Intel Xeon).", "r²SCAN+U single point with band energies, 3 runs (18 atoms, spin-polarised): from 55 s (24 k-points, bands at 9 k-points) to 2.8 min (147 k-points, bands at 73 k-points) on 16 vCPUs (Intel Xeon), summing to 5.0 min.", "r²SCAN+U+SOC single point with band energies, 2 runs (18 atoms, 24 k-points): 3.2 min (bands at 9 k-points) and 39 min (with a search for the band edges over many further k-points) on 16 vCPUs (Intel Xeon).", "Together these used 46 vCPU-hours."]}}